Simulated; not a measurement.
{"formula": "ZnSnGe2O6", "space_group": "C2/c", "property": "Mössbauer parameters", "of": {"nucleus": "119Sn"}, "method": {"name": "r²SCAN", "program": "dft", "known_error": "In our tests its isomer shifts missed 27 measured ones by 0.12 mm/s on average, and its splittings were typically a quarter off, and too large for tin(II)."}, "notes": ["The parameters are for atoms at rest. Velocities are for the γ ray of 23.87 keV. The splitting has the sign of eQVzz, for the excited level's tabulated quadrupole moment Q of −132 mb (Stone, IAEA, INDC(NDS)-0833, 2021).", "The isomer shift is against CaSnO₃ or SnO₂, from the density at the nucleus by a straight line that is fitted to the measured shifts of 27 sites. How well it ranks similar crystals hasn't been tested.", "Spin–orbit coupling is left out, which can move the gradients at and beside Sn. In our tests it moved some heavy elements' by next to nothing, and Bi's in Bi₂Se₃ by over half.", "The remaining notes are on the crystal's structure and ground state.", "The gap in r²SCAN is typically 20 to 30% too narrow, by our tests."], "caution": "The crystal's structure or ground state is in some doubt; see the notes after the results.", "structure": {"cell": {"a": 10.976, "b": 10.088, "c": 5.618, "beta": 109.68}, "sites": [["Zn", "4e", 0, 0.2817, 0.25], ["Sn", "4e", 0, 0.8534, 0.25], ["Ge", "8f", 0.2249, 0.4036, 0.7038], ["O", "8f", 0.0854, 0.3047, 0.6101], ["O", "8f", 0.1367, 0.1874, 0.1521], ["O", "8f", 0.2114, 0.5337, 0.9012]], "relaxed_in": "r²SCAN", "starting_structure": "a calculated one from the Materials Project"}, "values": {"sites": {"Sn": {"isomer_shift_mm_per_s": 3.06, "quadrupole_splitting_mm_per_s": 1.91, "Vzz_1e21_V_per_m2": -22.4, "asymmetry": 0.45, "Vzz_axis": "along b"}}}, "ground_state": {"method": "r²SCAN", "program": "dft", "energy_above_hull_meV_per_atom": 106, "magnetic_order": "none"}, "notes_on_the_results": {"notes": ["By Löwdin's projections, Sn's valence shell holds 1.68 s and 1.38 p electrons, of which the p orbital along the axis of Vzz holds 0.63 electrons, and the two across it 0.37 each on average. These counts move charge from anions to cations, so they compare only between sites with like neighbours, and to about 0.03 electron. In our tests such counts followed large changes of a gradient, but not always those of about 10%. In a few test crystals an s electron was worth about +3.6 mm/s of shift, and a p electron −0.4.", "The remaining notes are on the crystal's structure and ground state.", "The crystal's relaxation moved far from the starting structure.", "Learned potentials relaxed some other structures of this formula and put them higher, and DFT didn't calculate them, so one may still be lower."]}, "run_times": {"this_property": ["r²SCAN single point with electric field gradients (20 atoms, 120 k-points): 11 s on 16 vCPUs (Intel Xeon).", "r²SCAN single point (20 atoms, 120 k-points): 14 s on 16 vCPUs (AMD EPYC).", "Together these used 6.7 vCPU-minutes."]}}